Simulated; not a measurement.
{"formula": "Sb4O4(SO4)(OH)2", "space_group": "Pca2_1", "property": "point defect", "of": {"defect": "F on O's site", "site": ["O", "4a", 0.1165, 0.4905, 0.5859]}, "method": {"name": "r²SCAN supercell at one k-point, searched from several starting structures in PBEsol, corrected for its size, and set against HSE06's band edges", "program": "VASP 6.6.1, with our DFT code for the band edges and the permittivity, and pydefect 0.10.1 for the correction"}, "notes": ["The remaining notes are on the crystal's structure and ground state.", "The gap in r²SCAN is typically 20 to 30% too narrow, by our tests."], "caution": "Some of these results are doubtful; see the notes after them.", "structure": {"cell": {"a": 5.803, "b": 11.308, "c": 15.024}, "sites": [["Sb", "4a", 0.0209, 0.1382, 0], ["Sb", "4a", 0.0529, 0.3586, 0.4839], ["Sb", "4a", 0.1032, 0.4124, 0.1586], ["Sb", "4a", 0.1545, 0.0928, 0.3188], ["O", "4a", 0.0383, 0.2916, 0.7703], ["O", "4a", 0.0717, 0.0104, 0.8844], ["O", "4a", 0.1165, 0.4905, 0.5859], ["O", "4a", 0.1543, 0.8879, 0.2201], ["O", "4a", 0.1477, 0.7515, 0.8176], ["O", "4a", 0.1847, 0.294, 0.0668], ["O", "4a", 0.2044, 0.1922, 0.428], ["O", "4a", 0.2233, 0.0369, 0.0714], ["O", "4a", 0.2193, 0.4475, 0.9134], ["O", "4a", 0.2268, 0.698, 0.6635], ["H", "4a", 0.1382, -0.0154, 0.111], ["H", "4a", 0.1408, 0.3976, 0.8702], ["S", "4a", 0.1818, 0.7623, 0.244]], "relaxed_in": "r²SCAN", "starting_structure": "a measured one from the Crystallography Open Database"}, "values": {"host_band_gap_eV": 4.65, "stable_charges": [1, -1], "further_charges_may_be_stable": true, "transition_levels": [{"charges": "+1/-1", "above_valence_band_eV": 3.04, "below_conduction_band_eV": 1.61}], "formation_energy_with_fermi_level_at_valence_band_top_eV": {"+1": -1.43, "0": 1.88, "-1": 4.65}, "formation_energy_with_fermi_level_in_mid_gap_eV": 0.89, "growth_for_these_energies": {"chemical_potentials_from_elements_at_0_K_eV": {"F": -3.02, "O": -1.78}, "in_equilibrium_with": ["solid SbO₂ from the Materials Project", "solid Sb₆O₇(SO₄)₂ from the Materials Project", "solid Sb₃O₂F₅ from the Materials Project", "solid Sb₂O₂(SO₄) (structure by analogy)"]}, "capture_of_a_carrier": {"charge_before": -1, "captures": "hole", "zero_phonon_line_eV": 2.77, "relaxation_energy_eV": 1.47, "mean_phonon_energy_meV": 41, "huang_rhys_factor": null, "classical_barrier_to_nonradiative_capture_eV": 0.28, "emission_peak_if_radiative_eV": 1.29, "emission_width_at_300_K_eV": 0.71}}, "ground_state": {"method": "r²SCAN", "program": "our DFT code", "energy_above_hull_meV_per_atom": 0, "magnetic_order": "none"}, "notes_on_the_results": {"notes": ["Charges from +3 to −3 were calculated, in a supercell of 136 atoms whose images lie 11.6 Å apart. There, at one mean-value k-point, away from Γ, VASP relaxed 29 defect structures with PBEsol, and then, with r²SCAN, the best at each charge that the defect held. A relaxation stops, often at its first step in the second functional, once it is predicted to gain under 4 meV more in the first or 8 meV in the second, and that gain is counted. One that runs out of steps may have up to 50 meV left. The size correction (after Kumagai and Oba) uses a static permittivity of 13 to 26 by axis. Of three sites it is on the one that is lowest at a charge of +1, by 0.10 and 0.79 eV in PBEsol. Its other charges were started only there, and on another site its levels may differ. Of the ten sites that O has, only three were calculated.", "Aligned by the mean electrostatic potential, HSE06's valence-band top lies 0.46 eV below r²SCAN's, and its conduction-band bottom 0.30 eV above r²SCAN's, whose gap is 3.89 eV with the supercell's settings. These values leave out spin–orbit coupling, which narrows the ground state's gap by 0.04 eV. Unless it is said below, a deep level stays put while those edges move, so its depth changes by that edge's shift.", "The level (+1/−1) takes more than one electron at once (negative U), and there the charge 0 lies 0.27 eV higher.", "At a charge of +1, it has 3 Sb at 2.09 to 2.53 Å, where O had 3 Sb at 2.01 to 2.17 Å. At a charge of −1, it has 1 Sb at 2.03 Å, where O had 3 Sb at 2.01 to 2.17 Å (of which 2 Sb are now 2.76 to 2.93 Å away), and lies 1.3 Å off the site, and one O atom has moved 0.7 Å away from the defect's site. At a charge of −3, it has 1 Sb at 2.00 Å, where O had 3 Sb at 2.01 to 2.17 Å (of which 2 Sb are now 2.86 to 3.13 Å away), and lies 1.4 Å off the site, and 2 O atoms have moved 0.8 to 0.9 Å off their sites.", "By these energies the crystal can't form from H₂ and O₂ at 1000 K and 1 bar (−0.71 eV for H and −1.10 eV for O), so the growth that needs the least of those gases is taken, whether or not it is the best.", "At a charge of −1 the defect can capture a hole from the valence-band top, which frees 2.77 eV. The atoms then move, by 9.5 amu^½ Å in mass-weighted distance, and give 1.47 eV to phonons, so the emission peaks at 1.29 eV. Of that relaxation, 0.31 eV is the correction for the cell's size, mostly for the ions' polarisation beyond it. The motion and its forces are only those within the cell. By the forces that set off that motion, the phonons' mean energy is 41 meV, and so the Huang–Rhys factor is 36. That makes the band 0.58 eV wide at half its height in the cold, and 0.71 eV at 300 K. The two states' parabolas cross 0.28 eV up, which is the classical barrier to capture without light. Any error in HSE06's gap passes into these energies. This capture is at the level (0/−1), 2.77 eV above the valence-band top and 1.88 eV below the conduction-band bottom. That isn't among the levels above, since the state at a charge of 0 misses being stable by 0.27 eV where it comes nearest. In that state, with one unpaired electron and 56% of the atoms' spin on one Sb, it has 2 Sb at 2.05 to 2.33 Å, where O had 3 Sb at 2.01 to 2.17 Å (of which 1 Sb is now 2.93 Å away), and lies 0.9 Å off the site. Stiff modes rule the phonons' mean energy, and far softer ones the atoms' motion, so that Huang–Rhys factor can't be trusted. The hole is taken from its band's edge, though by this method it first traps itself in this crystal, by 0.54 eV, which would lower the zero-phonon line by as much. In our tests in GaN, this method's emission peaks were 0.15 to 0.9 eV too low.", "At a charge of −3, but for the move of the conduction-band bottom to HSE06's, electrons are bound hardly more deeply than in the perfect crystal, if at all, and may lie on the host. So that charge isn't counted. Whether a charge more negative than −1 is stable isn't known, since that turns on an energy that this method can't give.", "These numbers aren't settled, and are only for information. With the Fermi level at the valence-band top, the formation energy came out at 8.37 eV at a charge of −2 and 11.72 eV at −3. Counted from the valence-band top, the runs put the level (−1/−3) at 3.54 eV.", "With the Fermi level at the valence-band top, the formation energy is 1.08 eV at a charge of +3. By these runs that charge is never stable, and in a larger cell the defect may not keep it.", "With the Fermi level less than 1.43 eV above the valence-band top its energy is below zero, so it would form until it had pushed the Fermi level back.", "Only the nearest neighbours are listed, so longer bonds may be left out. HSE06 often makes so wide a gap too narrow, by a few tenths of an eV or, in the widest, by over 2 eV, so levels may lie further from one edge or both than is given, and one just inside the true gap may be missed. The edges' error also passes into the formation energies of charged states, and of those with a shallow or localised carrier."], "on_the_method": {"known_error": "Twenty donors' levels were 0.15 eV from measured ones on average, but the seven deeper than 0.1 eV were 0.4 off and the worst 1.4; formation energies were 0.5 eV off for Schottky and Frenkel pairs, nearly all in halides, and a like calculation of neutral oxygen vacancies was 0.8 eV off."}}, "run_times": {"this_property": ["Our DFT code, HSE06 single point (68 atoms, 6 k-points): 3.9 min on 32 vCPUs (AMD EPYC).", "Our DFT code, r²SCAN single point with band energies (68 atoms, 30 k-points, bands at 4 k-points): 46 s on 16 vCPUs (AMD EPYC).", "Our DFT code, r²SCAN DFPT Γ-point phonons, permittivity and Born charges with their ground state (68 atoms, 8 k-points, further k-points of its own for the field's response): 6.5 min on 16 vCPUs (AMD EPYC).", "pydefect, finite-size charge corrections, 32 runs: 2 to 4 s each on 4 vCPUs (AMD EPYC), summing to 88 s.", "Its runs, timed or not, include those on the perfect crystal, and any on an element, but not those behind its hull of competing phases."]}}